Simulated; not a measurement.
{"material": "amorphous SiO₂/largely crystalline HfO₂ with an oxide layer of 50% B and 50% Lu", "family": "dipole layers between amorphous silica and largely crystalline hafnia", "design": {"dopant": "B", "codopant": "Lu", "share": 50}, "added_cations_1e14_per_cm2": {"B": 3.63, "Lu": 3.63}, "method": "Learned potentials made this structure. NEP89 quenched the two films, and PET-MAD relaxed them, and then, with every mass set to 25 u, melted the middle of the stack at 5000 K, held it at 3200 K for 4.5 ps, cooled it to 1400 K in 9 ps and then to 100 K, and relaxed it. r²SCAN at 500 eV (PAW, Γ point, dipole correction) then relaxed it for up to 12 steps, towards 0.12 eV/Å. Atoms tagged 0 stayed where the potentials put them, and those tagged 2 moved as one body. The undoped stacks' and crystalline oxides' values were calculated beforehand in the DFT code, with the same PAW files. A threshold shift is the vacuum step of a blank, which is the same stack with a layer of HfO₂, less this stack's.", "check_against_measurements": "This method missed its check: for six elements, differences between mean shifts were 0.32 V off, where 0.25 was allowed and predicting no change gives 0.44. That supports a large change's direction, and not its size. The other quantities are unchecked. No measured shift was compared for B. No measured shift was compared for Lu.", "limits": "There is no silicon channel, gate metal or fixed charge, and the layer was put at the interface by hand. The potentials have no explicit long-range electrostatics. PET-MAD's energies favour large dipoles more than r²SCAN's do, so it probably exaggerates differences between layers. The slab's free faces can set its gap. The melt's height is fixed by an assumed volume for each oxide, which the added thickness mostly repeats.", "note": "This is one small glass. Its step scatters from glass to glass by 0.6 to 1.2 V, depending on the layer, so only the mean of many is a prediction. A state's shares are as the DFT code divides it among the atoms, and another division would give other shares.", "zero_of_the_shifts": "The blank only adds HfO₂ to HfO₂, which should shift nothing, yet its vacuum step lies 0.26 ± 0.05 V from that of the stack with no layer, for an unknown cause. So the zero of these shifts is unsure by about that much, and those from the blank were mostly more negative than the measured ones. This layer's mean shift is negative from the blank and positive from the stack with no layer, so the calculation doesn't show which way it moves a threshold.", "threshold_shift_of_all_cells_V": {"mean": -0.141, "standard_error": 0.079, "cells": 125, "mean_from_the_stack_with_no_layer": 0.133}, "r2SCAN": {"vacuum_step_hafnia_less_silica_eV": -0.564, "slab_gap_eV": 4.173, "highest_filled_state_shares": {"Si": 0.0, "O": 0.95, "Hf": 0.04, "B": 0.0, "Lu": 0.01}, "lowest_empty_state_shares": {"Si": 0.09, "O": 0.64, "Hf": 0.15, "B": 0.03, "Lu": 0.09}, "threshold_shift_V": -0.832, "largest_force_left_eV_per_angstrom": 0.114, "dopants": {"B": {"effective_coordination_number": 2.95, "oxygen_bond_angstrom": 1.37, "share_of_its_oxygens_on_Si": 0.18, "share_of_its_oxygens_on_Hf": 0.64}, "Lu": {"effective_coordination_number": 4.89, "oxygen_bond_angstrom": 2.179, "share_of_its_oxygens_on_Si": 0.35, "share_of_its_oxygens_on_Hf": 0.53}}, "Si_O_Si_bridges": 45, "oxygens_on_one_Si": 6, "O_O_bonds": 0}, "structure_from_the_learned_potentials": {"cell_angstrom": [10.5, 10.5, 29.0], "elements": "Si O O Si O O O O O O O O O O Si O O O O Si O Si O Si O O O Si O O Si O Si Si O O O O O Si O O Si Si Si Si Si O O O O O O Si Si O O O Si Si Si Si O O O O O O Si Si O O O O Hf O O Hf Hf O O Hf O O O O O Hf Hf O O Hf Hf O O Hf O O O O O Hf O O O Hf Hf Hf O O Hf O O O Hf O O O O O O O O Hf O Hf Hf Hf Hf O O O O O O O O Hf Hf Hf Hf O O O O B O O O O B Lu O O O O Lu B Lu Lu O O O B", "tags": "10011111001101001000000010101101100110010001010000011001001111001111100122122122222111111222112121112121222112121222112211221121211122121222111111111111111111111111", "positions_angstrom": [[5.497, 4.88, 9.992], [6.033, 1.217, 6.442], [3.886, 8.082, 8.758], [3.03, 3.13, 11.192], [1.476, 10.4, 11.872], [0.331, 2.925, 16.354], [10.244, 0.221, 9.957], [6.656, 3.768, 10.029], [4.447, 2.524, 8.168], [1.002, 2.716, 5.405], [1.647, 0.994, 14.193], [7.92, 1.928, 11.391], [8.086, 0.843, 8.128], [1.668, 7.616, 9.96], [3.244, 1.565, 8.698], [6.092, 9.52, 7.974], [1.683, 3.975, 11.485], [9.304, 9.105, 8.177], [6.905, 5.936, 6.17], [1.547, 9.244, 6.009], [5.449, 5.414, 8.421], [9.769, 4.477, 8.638], [0.288, 3.91, 7.537], [2.596, 6.413, 6.132], [6.533, 0.023, 12.526], [10.462, 9.365, 5.73], [7.849, 9.981, 10.333], [6.982, 0.121, 7.144], [7.198, 6.618, 13.486], [4.156, 4.148, 10.621], [2.14, 1.703, 6.02], [8.438, 4.446, 11.892], [5.828, 6.653, 12.605], [4.805, 9.402, 8.945], [7.857, 9.764, 6.076], [9.156, 3.32, 9.546], [0.669, 6.228, 12.185], [8.753, 5.523, 7.947], [1.642, 5.239, 5.534], [2.534, 0.708, 12.89], [5.622, 3.816, 6.269], [9.032, 7.354, 6.113], [8.516, 5.862, 6.383], [7.872, 0.363, 11.701], [4.952, 2.414, 6.618], [0.012, 9.926, 11.38], [9.152, 8.893, 6.541], [4.192, 6.049, 6.112], [2.104, 0.169, 5.468], [2.278, 7.878, 5.427], [9.487, 4.816, 5.522], [2.678, 2.017, 10.092], [10.174, 8.321, 11.187], [5.515, 5.344, 6.785], [2.284, 7.912, 8.509], [5.089, 9.66, 10.516], [2.138, 6.531, 7.687], [2.01, 1.713, 7.656], [8.896, 10.333, 9.132], [0.401, 6.897, 10.693], [1.2, 4.809, 12.762], [8.054, 3.413, 10.762], [3.814, 0.082, 8.536], [1.738, 9.137, 7.612], [10.401, 5.674, 9.733], [9.33, 0.005, 12.436], [5.858, 6.063, 11.077], [3.863, 10.258, 12.886], [5.176, 9.688, 12.133], [0.465, 4.179, 5.947], [3.65, 2.209, 5.67], [5.345, 8.179, 12.611], [7.298, 10.008, 23.529], [2.05, 2.997, 23.546], [6.846, 8.322, 19.354], [2.05, 10.001, 23.534], [4.493, 6.494, 23.595], [1.929, 8.228, 19.483], [5.922, 2.997, 22.054], [9.737, 3.0, 23.592], [7.297, 3.004, 23.522], [0.677, 10.002, 22.062], [9.739, 6.504, 23.586], [0.757, 5.183, 17.709], [8.693, 4.425, 18.528], [8.04, 6.751, 18.739], [6.032, 2.04, 15.094], [4.701, 2.804, 18.144], [6.779, 4.937, 19.276], [2.05, 6.504, 23.544], [4.493, 2.992, 23.59], [0.679, 3.003, 22.071], [2.563, 4.781, 19.308], [4.606, 4.717, 19.1], [10.062, 4.751, 21.777], [7.103, 0.604, 15.978], [2.086, 8.249, 21.582], [0.734, 10.032, 19.899], [6.094, 10.117, 19.997], [6.504, 9.494, 15.216], [7.334, 8.251, 21.577], [9.646, 6.569, 17.596], [10.061, 8.253, 21.771], [1.259, 6.369, 20.025], [2.089, 4.754, 21.589], [8.592, 8.252, 23.159], [3.342, 1.244, 23.167], [7.437, 1.058, 19.466], [5.874, 8.368, 17.632], [7.336, 4.759, 21.573], [2.353, 0.909, 19.455], [4.493, 9.994, 23.593], [9.288, 1.488, 18.626], [9.739, 10.002, 23.585], [8.589, 1.252, 23.156], [7.333, 1.252, 21.571], [3.294, 9.731, 19.515], [5.946, 6.614, 20.025], [10.061, 1.255, 21.772], [4.806, 1.245, 21.771], [9.01, 6.007, 15.776], [6.243, 4.171, 17.286], [4.811, 4.748, 21.78], [3.342, 8.244, 23.168], [3.571, 1.092, 17.531], [4.177, 7.663, 16.887], [8.589, 4.751, 23.159], [9.946, 9.914, 17.79], [5.924, 9.998, 22.06], [1.018, 3.148, 19.717], [6.373, 2.917, 19.775], [8.956, 8.424, 16.749], [2.086, 1.256, 21.583], [4.81, 8.245, 21.777], [9.141, 0.492, 16.07], [7.299, 6.503, 23.538], [3.208, 9.376, 16.553], [0.68, 6.502, 22.068], [5.928, 6.498, 22.065], [3.345, 4.745, 23.173], [10.184, 3.238, 18.242], [3.271, 6.476, 15.386], [3.157, 6.939, 18.373], [2.457, 5.035, 13.814], [4.599, 5.904, 13.393], [2.776, 0.056, 17.074], [6.57, 4.371, 14.945], [0.466, 8.116, 18.073], [3.5, 2.587, 19.693], [1.437, 0.26, 17.494], [6.16, 4.947, 16.174], [10.267, 1.776, 14.721], [8.222, 2.773, 14.53], [5.802, 6.252, 16.181], [8.385, 9.694, 19.043], [0.187, 4.078, 13.804], [7.366, 7.651, 15.55], [3.513, 5.904, 14.179], [8.594, 4.931, 13.892], [1.713, 4.508, 15.956], [3.09, 3.861, 17.325], [3.224, 2.172, 12.484], [6.398, 1.257, 17.736], [6.91, 3.011, 14.848]]}, "structure_after_r2SCAN": {"cell_angstrom": [10.5, 10.5, 29.0], "elements": "Si O O Si O O O O O O O O O O Si O O O O Si O Si O Si O O O Si O O Si O Si Si O O O O O Si O O Si Si Si Si Si O O O O O O Si Si O O O Si Si Si Si O O O O O O Si Si O O O O Hf O O Hf Hf O O Hf O O O O O Hf Hf O O Hf Hf O O Hf O O O O O Hf O O O Hf Hf Hf O O Hf O O O Hf O O O O O O O O Hf O Hf Hf Hf Hf O O O O O O O O Hf Hf Hf Hf O O O O B O O O O B Lu O O O O Lu B Lu Lu O O O B", "tags": "10011111001101001000000010101101100110010001010000011001001111001111100122122122222111111222112121112121222112121222112211221121211122121222111111111111111111111111", "positions_angstrom": [[5.469, 4.805, 9.958], [6.033, 1.217, 6.442], [3.886, 8.082, 8.758], [2.989, 3.085, 11.164], [1.522, 10.353, 11.818], [0.148, 2.526, 16.106], [10.264, 0.226, 9.935], [6.592, 3.654, 9.944], [4.447, 2.524, 8.168], [1.002, 2.716, 5.405], [1.677, 0.884, 14.155], [7.878, 1.856, 11.295], [8.086, 0.843, 8.128], [1.664, 7.605, 9.954], [3.244, 1.565, 8.698], [6.092, 9.52, 7.974], [1.59, 3.875, 11.337], [9.304, 9.105, 8.177], [6.905, 5.936, 6.17], [1.547, 9.244, 6.009], [5.449, 5.414, 8.421], [9.769, 4.477, 8.638], [0.288, 3.91, 7.537], [2.596, 6.413, 6.132], [6.6, -0.097, 12.54], [10.462, 9.365, 5.73], [7.902, 9.912, 10.327], [6.982, 0.121, 7.144], [7.099, 6.376, 13.48], [4.109, 4.102, 10.583], [2.14, 1.703, 6.02], [8.405, 4.396, 11.752], [5.772, 6.527, 12.56], [4.805, 9.402, 8.945], [7.857, 9.764, 6.076], [9.132, 3.273, 9.463], [0.681, 6.172, 12.141], [8.753, 5.523, 7.947], [1.642, 5.239, 5.534], [2.574, 0.653, 12.855], [5.622, 3.816, 6.269], [9.032, 7.354, 6.113], [8.516, 5.862, 6.383], [7.89, 0.313, 11.675], [4.952, 2.414, 6.618], [0.054, 9.906, 11.334], [9.152, 8.893, 6.541], [4.192, 6.049, 6.112], [2.104, 0.169, 5.468], [2.278, 7.878, 5.427], [9.487, 4.816, 5.522], [2.682, 1.923, 10.108], [10.182, 8.309, 11.174], [5.515, 5.344, 6.785], [2.284, 7.912, 8.509], [5.142, 9.66, 10.502], [2.138, 6.531, 7.687], [2.01, 1.713, 7.656], [8.909, 10.335, 9.122], [0.399, 6.877, 10.68], [1.101, 4.684, 12.633], [8.01, 3.341, 10.655], [3.814, 0.082, 8.536], [1.738, 9.137, 7.612], [10.398, 5.658, 9.719], [9.382, 0.022, 12.414], [5.861, 5.968, 11.028], [3.917, 10.226, 12.845], [5.218, 9.599, 12.118], [0.465, 4.179, 5.947], [3.65, 2.209, 5.67], [5.336, 8.069, 12.523], [7.245, 9.522, 23.305], [1.997, 2.511, 23.322], [6.844, 7.843, 19.176], [1.998, 9.516, 23.31], [4.441, 6.008, 23.371], [1.888, 7.763, 19.285], [5.87, 2.511, 21.831], [9.685, 2.515, 23.368], [7.245, 2.518, 23.298], [0.625, 9.516, 21.838], [9.686, 6.018, 23.362], [0.736, 4.709, 17.482], [8.64, 3.944, 18.387], [8.003, 6.287, 18.489], [5.919, 1.638, 14.855], [4.642, 2.332, 17.928], [6.717, 4.449, 19.068], [1.997, 6.018, 23.321], [4.441, 2.506, 23.366], [0.627, 2.517, 21.847], [2.504, 4.298, 19.075], [4.55, 4.252, 18.863], [10.01, 4.266, 21.553], [7.01, 0.199, 15.73], [2.033, 7.764, 21.359], [0.681, 9.576, 19.675], [6.045, 9.632, 19.769], [6.395, 9.061, 15.064], [7.282, 7.765, 21.354], [9.662, 6.143, 17.434], [10.008, 7.767, 21.547], [1.153, 5.893, 19.785], [2.036, 4.268, 21.366], [8.54, 7.766, 22.936], [3.289, 0.758, 22.944], [7.378, 0.578, 19.251], [5.888, 7.905, 17.425], [7.283, 4.274, 21.349], [2.297, 0.466, 19.245], [4.44, 9.508, 23.369], [9.222, 1.027, 18.395], [9.686, 9.516, 23.361], [8.536, 0.766, 22.932], [7.28, 0.767, 21.347], [3.234, 9.283, 19.302], [5.918, 6.137, 19.805], [10.009, 0.769, 21.548], [4.754, 0.759, 21.547], [8.923, 5.598, 15.673], [6.204, 3.654, 17.061], [4.759, 4.262, 21.556], [3.289, 7.758, 22.944], [3.529, 0.642, 17.315], [4.123, 7.248, 16.751], [8.537, 4.266, 22.936], [9.909, 9.493, 17.616], [5.871, 9.512, 21.836], [0.969, 2.649, 19.475], [6.307, 2.432, 19.566], [8.949, 8.021, 16.586], [2.033, 0.771, 21.359], [4.757, 7.76, 21.553], [9.043, 0.065, 15.828], [7.247, 6.017, 23.315], [3.137, 8.938, 16.363], [0.628, 6.017, 21.844], [5.876, 6.012, 21.841], [3.292, 4.259, 22.949], [10.108, 2.78, 18.024], [3.163, 6.153, 15.275], [3.142, 6.492, 18.23], [2.408, 4.779, 13.636], [4.496, 5.783, 13.256], [2.71, -0.372, 16.861], [6.437, 3.968, 14.73], [0.461, 7.696, 17.857], [3.444, 2.141, 19.483], [1.374, -0.139, 17.275], [6.047, 4.481, 15.994], [10.112, 1.332, 14.496], [8.112, 2.398, 14.274], [5.66, 5.767, 16.077], [8.373, 9.228, 18.9], [0.092, 3.919, 13.635], [7.254, 7.252, 15.598], [3.421, 5.665, 14.049], [8.469, 4.621, 13.812], [1.64, 3.992, 15.71], [3.029, 3.374, 17.088], [3.201, 2.152, 12.476], [6.351, 0.779, 17.511], [6.793, 2.61, 14.609]]}, "run_times": ["melt and quench of 2 cells with the learned potential PET-MAD, 64 runs (164 atoms): 3,859 to 5,714 s each on 4 vCPUs (AMD EPYC, Intel Xeon).", "r²SCAN relaxation, 127 runs (164 atoms): 118 to 786 s each on 16 vCPUs (AMD EPYC, Intel Xeon).", "HSE06 single point, 4 runs (164 atoms): 453 to 815 s each on 16 vCPUs (AMD EPYC, Intel Xeon)."]}